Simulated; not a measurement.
{"formula": "LaPt2GaAl", "space_group": "I-4m2", "property": "relaxed structure and formation energy", "method": {"name": "r²SCAN", "program": "our DFT code", "known_error": "On alloys and other crystals with few anions or none in our tests, it missed measured formation enthalpies by 0.05 eV per atom and volumes by 1.5% on average. Its competing phases and elements may have used any of our builds. Put on one zero, their energies agreed within 0.13 meV per atom in nine of ten, but about one magnetic run in fifty ended in another state."}, "notes": ["A learned potential took the relaxation's first steps, and DFT finished it. No distortion of lower symmetry was looked for, except any that an order of spins or orbitals brings, so the crystal may be unstable against one.", "The values with spin–orbit coupling rest on a further run, with no atom moved. All the others leave it out. In our tests on six compounds, our DFT code and VASP differed by 0.01 eV per atom on average in the coupling's effect on the formation energy.", "The hull is built from a list of measured and predicted phases of these elements, in the same method. Most of those were relaxed by a learned potential and then loosely by DFT, which in a few left the potential's cell as it was.", "In our tests the cohesive energies of 22 transition metals missed by 0.4 eV per atom on average, and a compound carries its elements' errors in proportion.", "The states at the Fermi level are averaged over about 0.1 eV.", "The formation energy is relative to double hcp La, fcc Pt, α-Ga and fcc Al."], "structure": {"cell": {"a": 4.228, "c": 11.051}, "sites": [["La", "2a", 0, 0, 0], ["Pt", "4e", 0, 0, 0.3766], ["Ga", "2c", 0, 0.5, 0.25], ["Al", "2d", 0, 0.5, 0.75]], "relaxed_in": "r²SCAN", "before_relaxation": {"source": "a calculated one from the Alexandria database", "space_group": "I-4m2", "cell": {"a": 4.229, "c": 11.232}, "sites": [["La", "2a", 0, 0, 0], ["Pt", "4e", 0, 0, 0.3778], ["Ga", "2c", 0, 0.5, 0.25], ["Al", "2d", 0, 0.5, 0.75]]}}, "values": {"formation_energy_eV_per_atom": -1.122, "energy_above_hull_meV_per_atom": 19, "cohesive_energy_eV_per_atom": 5.47, "band_gap_eV": 0.0, "states_at_fermi_level_per_eV_per_atom": 0.61, "unenhanced_sommerfeld_coefficient_mJ_per_K2_per_mol_of_atoms": 1.44, "density_g_per_cm3": 10.52, "volume_Å3_per_atom": 19.75, "magnetic_order": "none", "formation_energy_with_spin_orbit_eV_per_atom": -1.105, "band_gap_with_spin_orbit_eV": 0.0, "states_at_fermi_level_with_spin_orbit_per_eV_per_atom": 0.59, "dimensions_of_bonding": 3, "is_polar": false, "nearest_neighbours_Å": {"Pt–Al": 2.54, "Pt–Ga": 2.54, "La–Pt": 3.29}, "neighbours": {"La": "8 Pt at 3.29 Å, 4 Ga at 3.48 Å and 4 Al at 3.48 Å", "Pt": "2 Ga at 2.54 Å, 2 Al at 2.54 Å, 1 Pt at 2.73 Å and 4 La at 3.29 Å", "Ga": "4 Pt at 2.54 Å, 4 Al at 2.99 Å and 4 La at 3.48 Å [distorted cuboctahedron]", "Al": "4 Pt at 2.54 Å, 4 Ga at 2.99 Å and 4 La at 3.48 Å [distorted cuboctahedron]"}, "lowest_mixture_of_other_formulas": [{"formula": "LaPt2Al2", "space_group": "I4/mmm", "share_of_atoms": 0.5, "formation_energy_eV_per_atom": -1.206, "structure_is_from": "Alexandria"}, {"formula": "LaPt2Ga2", "space_group": "P4/nmm", "share_of_atoms": 0.5, "formation_energy_eV_per_atom": -1.074, "structure_is_by_analogy": true}], "energy_above_that_mixture_meV_per_atom": 19}, "notes_on_the_results": {"notes": ["Another structure of this formula, one built by analogy with a form of LaPt₂AlSi, in space group P4/nmm, lies 11 meV per atom below the crystal. That structure has a formation energy of −1.133 eV per atom and 19.5 Å³ per atom, and is listed with 10 atoms in its primitive cell. On its own mesh of k-points, that structure's gap is zero in r²SCAN.", "No lower state came from starting with parallel or opposed spins."]}, "run_times": {"relaxation_and_ground_state": ["The learned potential PET-MAD, first guess at the structure, which DFT may not use (5 atoms): 11 s on 4 vCPUs (Intel Xeon).", "Our DFT code, r²SCAN single point, 10 runs: from 7 s (5 atoms, 400 k-points, light settings) to 31 s (10 atoms, 200 k-points, spin-polarised, light settings) on 4 vCPUs (Intel Xeon), summing to 2.4 min.", "Our DFT code, r²SCAN single point (10 atoms, 288 k-points, spin-polarised, light settings): 26 s on 16 vCPUs (Intel Xeon).", "Our DFT code, r²SCAN relaxation, 2 runs (5 atoms, 5 steps): 18 s (400 k-points) and 27 s (864 k-points) on 4 vCPUs (Intel Xeon).", "Our DFT code, r²SCAN single point with band energies (5 atoms, 512 k-points, bands at 187 k-points): 22 s on 4 vCPUs (Intel Xeon).", "Our DFT code, r²SCAN single point with density of states (5 atoms, 243 k-points, 1,944-point k-mesh for the density of states): 20 s on 4 vCPUs (Intel Xeon).", "Our DFT code, r²SCAN+SOC single point with density of states (5 atoms, 243 k-points, 1,944-point k-mesh for the density of states): 33 s on 16 vCPUs (Intel Xeon).", "Together these used 32 vCPU-minutes."]}}